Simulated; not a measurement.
{"formula": "Ce5Cr2S12", "space_group": "C2/m", "property": "plasma frequency and Fermi velocity", "method": {"name": "r²SCAN", "program": "The DFT code and BoltzTraP2 26.3.1", "known_error": "In our tests on 28 metals, its plasma frequencies missed the measured ones by 13% in the median and were mostly too high, most of all in the magnets Fe and FeSn, at 1.7 and 2.6 times the measured."}, "notes": ["BoltzTraP2 interpolated the bands from 400 irreducible k-points. The sums over the Fermi surface are at 300 K, without spin–orbit coupling. The plasma frequency is Drude's, unscreened. All electrons are taken to have one mean free path λ, which isn't calculated. Correlations that make electrons heavier are left out.", "These are the figures of the magnetic order that is given, and can change much with that order.", "Where Ce's 4f states lie at the Fermi level, their correlation can make the real velocity and plasma frequency far lower.", "The remaining notes are on the crystal's structure and ground state.", "r²SCAN leaves the 4f electron of trivalent Ce at the Fermi level, which can make an insulator a metal. A partly filled 4f shell has several states in r²SCAN, and a calculation can end in one that is up to 0.1 eV per atom above the lowest.", "Without a U, r²SCAN can turn an insulating sulfide or selenide with moments into a metal, as r²SCAN did GaV₄S₈ in our tests, though most such metals had no gap in HSE06 either.", "r²SCAN can give a metal moments that are too large, or that the real one lacks, and can choose the wrong order."], "caution": "Some of these results are doubtful; see the notes after them.", "structure": {"cell": {"a": 15.275, "b": 7.047, "c": 8.609, "beta": 106.63}, "sites": [["Ce", "2a", 0, 0, 0], ["Ce", "4i", 0.3049, 0, 0.1532], ["Ce", "4i", 0.3137, 0, 0.6554], ["Cr", "4h", 0, 0.2482, 0.5], ["S", "4i", 0.0009, 0, 0.3125], ["S", "4i", 0.4977, 0, 0.3044], ["S", "8j", 0.15, 0.2486, 0.0722], ["S", "8j", 0.1641, 0.2508, 0.5842]], "relaxed_in": "r²SCAN", "starting_structure": "a calculated one from the Alexandria database"}, "values": {"plasma_frequency_eV": 0.18, "rms_fermi_velocity_1e5_m_per_s": 0.14, "resistivity_times_mean_free_path_1e-16_ohm_m2": 253, "lowest_plasma_frequency_eV": 0.15, "highest_plasma_frequency_eV": 0.22, "resistivity_times_mean_free_path_along_best_axis_1e-16_ohm_m2": 174, "resistivity_times_mean_free_path_along_worst_axis_1e-16_ohm_m2": 335, "spin_polarisation_of_current_percent": 100}, "ground_state": {"method": "r²SCAN", "program": "dft", "energy_above_hull_meV_per_atom": 27, "magnetic_order": "ferromagnetic"}, "notes_on_the_results": {"notes": ["The plasma frequency is 0.22 eV at 21° from c, 0.18 at 5° from [101] and 0.15 along b, with a root mean square of 0.18.", "The resistivity times λ is 174 × 10⁻¹⁶ Ω m² at 4° from c, 318 along b and 335 at 4° from the normal to the bc plane, with a harmonic mean of 253.", "The mean plasma frequency is 0.18 eV for the majority spin and 0.00 eV for the minority spin, which add in squares. In these sums the two spins have 1.44 and 0.00 states per eV and atom. With one relaxation time, the current's spin polarisation is 100%, in favour of the majority spin.", "A plasma frequency under 0.2 eV may be mostly the k-mesh's noise."]}, "run_times": {"this_property": ["r²SCAN single point with band energies, 5 runs (19 atoms, 240 k-points, spin-polarised): from 2.3 min (bands at 58 k-points) to 5.5 min (bands at 320 k-points) on 16 vCPUs (Intel Xeon), summing to 16 min.", "BoltzTraP2, band interpolation and Boltzmann transport, 3 runs (19 atoms, 11 bands): from 4 s (58 irreducible k-points) to 4 s (400 irreducible k-points) on 4 vCPUs (AMD EPYC), summing to 12 s.", "Together these used 4.4 vCPU-hours."]}}